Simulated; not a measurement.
{"formula": "Na2MgPb", "space_group": "P6_3/mmc", "property": "band gap", "method": {"name": "HSE06, without phonons or spin–orbit coupling, but for the values that name the coupling", "program": "dft", "known_error": "In our tests HSE06 closed several narrow gaps, of up to 0.3 eV, and an optical one of 0.75 eV. A zero can also be false where the real crystal has a lower symmetry."}, "caution": "The crystal's structure or ground state is in some doubt; see the notes after the results.", "values": {"band_gap_eV": 0.0, "band_gap_with_spin_orbit_eV": 0.0}, "measured": ["Measured: band gap 0 eV (metallic, no gap)."], "structure": {"cell": {"a": 5.094, "c": 10.13}, "sites": [["Na", "4f", "1/3", "2/3", 0.5803], ["Mg", "2b", 0, 0, 0.25], ["Pb", "2c", "1/3", "2/3", 0.25]], "relaxed_in": "r²SCAN", "starting_structure": "a measured one from the Crystallography Open Database"}, "ground_state": {"method": "r²SCAN", "program": "dft", "energy_above_hull_meV_per_atom": 0, "band_gap_eV": 0.0, "band_gap_with_spin_orbit_eV": 0.0, "magnetic_order": "none"}, "notes_on_the_results": {"notes": ["The bands touch, cross or nearly do, so any gap is under 0.05 eV.", "The band edges aren't followed once the gap has closed, so how far the bands overlap or have crossed is unknown.", "When HSE06 is made self-consistent with spin–orbit coupling, any gap is still under 0.05 eV.", "The remaining notes are on the crystal's structure and ground state.", "An estimate puts this formula's other structure higher. It rests on a stored DFT result in the DFT code's r²SCAN+rVV10, shifted by a fit to the scale of the DFT code's r²SCAN. Only the shift depends on a structure that a learned potential relaxed.", "The ground state's bands, in r²SCAN, touch or overlap only slightly, and that functional can close a real gap."]}, "run_times": {"this_property": ["HSE06 single point with band energies (8 atoms, 81 k-points, bands at 5 k-points): 49 s on 16 vCPUs (AMD EPYC).", "HSE06+SOC single point with band energies (8 atoms, 81 k-points, bands at 1 k-point): 3.2 min on 16 vCPUs (AMD EPYC).", "Together these used 64 vCPU-minutes."]}}